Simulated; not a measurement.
{"property": "how strain changes a point defect's energies", "host": "fcc Rh", "formula": "Rh", "defect": "Ge on a site of Rh", "symbol": "Ge_Rh", "method": "Plane-wave PAW DFT, in a supercell of 108 sites with 6×6×6 k-points, Methfessel–Paxton smearing of 0.2 eV and the defect's own symmetry, at 0 K and without vibrations, dispersion or spin–orbit coupling. It started on that site and was rattled and relaxed, and no other site was searched. PBEsol relaxed the atoms to 0.005 eV/Å without strain, and to 0.01 at each strain of the series. r²SCAN and RPBE each moved the atoms again, without strain. Each method has its own lattice and elastic constants, and its cutoff's middle is 390 eV in PBEsol, 450 eV in r²SCAN and 390 eV in RPBE. Each relaxed cell was searched for lower electronic states of that symmetry. A strained one starts from the unstrained structure and magnetic order, so another form may come lower under strain. Dipoles come from the stress less the perfect supercell's, averaged over the defect's own symmetry.", "known_error": "On about 4×4×4 k-points the main method (PBEsol, or RPBE in Fe, Co and Ni) missed 63 measured volumes of solutes and vacancies in elemental metals by just over 25% of their mean size on average, with every clear sign right, which narrowly fails a mark that was set beforehand. It was worst in iron and for both vacancies that were checked, whose contractions came out about twice the measured ones. No compound was checked. The series' departures from straight lines depend on the k-mesh, and are unsure.", "definitions": "Strain and stress are positive in tension. The conventional cell's a lies along x and its b in the plane of x and y, and tensors are listed as xx, yy, zz, yz, xz and xy. The elastic dipole is minus the formation energy's slope in the strain, with the atoms' chemical potentials fixed. The relaxation volume is that energy's slope in the pressure, where 1 Å³ is 6.24 meV/GPa. It's the crystal's change of volume at a fixed number of sites. An atom's listed neighbours are only its nearest, and may leave out bonds that are over about a tenth longer. Under biaxial strain the crystal is a film on the named plane with a free face, and under uniaxial stress a bar along the named direction with free sides, both by linear elasticity.", "notes": [], "host_crystal": {"space_group": "Fm-3m", "a_b_c_Å": {"PBEsol": [3.78, 3.78, 3.78], "r²SCAN": [3.8, 3.8, 3.8], "RPBE": [3.853, 3.853, 3.853]}, "volume_per_atom_Å3": {"PBEsol": 13.5, "r²SCAN": 13.72, "RPBE": 14.3}, "bulk_modulus_GPa": {"PBEsol": 296, "r²SCAN": 282, "RPBE": 239}, "elastic_constants_in_PBEsol_GPa": {"C11": 473, "C12": 208, "C44": 214}}, "structure_in_PBEsol": {"point_group_within_0.04_Å": "m-3m", "in_words": "One Ge has 12 Rh at 2.67 Å, and lies on a site of Rh, which in the perfect crystal has 12 neighbours at a mean 2.67 Å.", "nearest_atoms_Å": ["Ge 0.00 0.00 0.00", "Rh 1.89 1.89 0.00", "Rh 1.89 0.00 1.89", "Rh 1.89 0.00 -1.89", "Rh -1.89 1.89 0.00", "Rh -1.89 -1.89 0.00", "Rh 0.00 -1.89 -1.89", "Rh -1.89 0.00 1.89", "Rh 0.00 1.89 1.89", "Rh 0.00 -1.89 1.89", "Rh 1.89 -1.89 0.00", "Rh -1.89 0.00 -1.89", "Rh 0.00 1.89 -1.89"]}, "Bader_charges_and_volumes_in_PBEsol": "Ge +0.52 e and 11.8 Å³", "elastic_dipole_eV": {"PBEsol": [0.8, 0.8, 0.8, 0.0, 0.0, 0.0], "r²SCAN": [0.6, 0.6, 0.6, 0.0, 0.0, 0.0], "RPBE": [0.7, 0.7, 0.7, 0.0, 0.0, 0.0]}, "relaxation_volume_Å3": {"PBEsol": 0.4, "r²SCAN": 0.3, "RPBE": 0.5}, "slopes_of_the_formation_energy": {"meV_per_%_of_biaxial_strain": {"(1 1 1)": {"PBEsol": -12, "r²SCAN": -8, "RPBE": -10}}, "meV_per_%_of_strain_under_uniaxial_stress": {"[1 0 0]": {"PBEsol": -3, "r²SCAN": -2, "RPBE": -3}}}, "agreement_of_the_methods": "Each of the defect's volumes and slopes has 3 methods. Of the 1 that aren't close to zero, they agree on every sign, and their range is a median 34% of the largest size.", "series_in_PBEsol": {"hydrostatic_pressure": {"volume_change_%": [-1.5, 0.0, 1.5], "pressure_GPa": [4.63, 0.0, -4.26], "defect": {"change_in_formation_energy_meV": [11, 0, -14], "mean_distance_from_Ge_to_its_12_nearest_Rh_Å": [2.659, 2.672, 2.687]}}, "biaxial_strain_on_(1 1 1)": {"strain_%": [-2.0, -1.0, 0.0, 1.0, 2.0], "stress_GPa": [-14.8, -6.96, 0.0, 6.14, 11.53], "volume_change_per_unit_strain": 1.47, "defect": {"change_in_formation_energy_meV": [-6, 5, 0, -20, -56], "mean_distance_from_Ge_to_its_12_nearest_Rh_Å": [2.645, 2.659, 2.672, 2.687, 2.702]}}, "uniaxial_stress_along_[1 0 0]": {"strain_%": [-1.0, 0.0, 1.0], "stress_GPa": [-3.49, 0.0, 3.43], "volume_change_per_unit_strain": 0.39, "defect": {"change_in_formation_energy_meV": [-1, 0, -7], "mean_distance_from_Ge_to_its_12_nearest_Rh_Å": [2.669, 2.672, 2.677]}}}, "run_times": ["PBEsol relaxation, in the DFT code (108 atoms): 47 s on 32 vCPUs (AMD EPYC).", "PBEsol relaxation and search for lower states of the perfect supercell, in the DFT code (108 atoms): 90 s on 32 vCPUs (AMD EPYC).", "PBEsol relaxation and search for lower states, in the DFT code (108 atoms): 311 s on 32 vCPUs (AMD EPYC).", "PBEsol relaxations and searches for lower states under strain of the perfect supercell, in the DFT code, 3 runs (108 atoms): 235 to 547 s each on 32 vCPUs (AMD EPYC).", "PBEsol relaxations and searches for lower states under strain, in the DFT code, 3 runs (108 atoms): 660 to 1,510 s each on 32 vCPUs (AMD EPYC).", "r²SCAN relaxation and search for lower states of the perfect supercell, in the DFT code (108 atoms): 166 s on 32 vCPUs (AMD EPYC).", "r²SCAN relaxation and search for lower states, in the DFT code (108 atoms): 479 s on 32 vCPUs (AMD EPYC).", "RPBE relaxation and search for lower states of the perfect supercell, in the DFT code (108 atoms): 82 s on 32 vCPUs (AMD EPYC).", "RPBE relaxation and search for lower states, in the DFT code (108 atoms): 352 s on 32 vCPUs (Intel Xeon)."]}